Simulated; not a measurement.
{"formula": "IrCuSn4", "space_group": "I4_1/amd", "property": "Mössbauer parameters", "of": {"nucleus": "119Sn"}, "method": {"name": "r²SCAN", "program": "dft", "known_error": "In our tests its isomer shifts missed 27 measured ones by 0.12 mm/s on average, and its splittings were typically a quarter off, and too large for tin(II)."}, "notes": ["The parameters are for atoms at rest. Velocities are for the γ ray of 23.87 keV. The splitting has the sign of eQVzz, for the excited level's tabulated quadrupole moment Q of −132 mb (Stone, IAEA, INDC(NDS)-0833, 2021).", "The isomer shift is against CaSnO₃ or SnO₂, from the density at the nucleus by a straight line that is fitted to the measured shifts of 27 sites. How well it ranks similar crystals hasn't been tested.", "Spin–orbit coupling is left out, which can move the gradients at and beside Ir and Sn. In our tests it moved some heavy elements' by next to nothing, and Bi's in Bi₂Se₃ by over half.", "Where the asymmetry is near 1, the signs and Vzz's axis say little.", "The remaining notes are on the crystal's structure and ground state.", "r²SCAN puts grey tin, the reference for Sn, about 0.1 eV per atom too far below white tin, the metal (against the real difference in Mehl et al., arXiv:2010.07168). So a metal's formation energy can be about 0.1 eV too high for each Sn atom, as our fit to measured intermetallics also finds, with a wide scatter. That changes its energy above the hull only where elemental Sn is a competing phase."], "values": {"sites": {"Sn": {"isomer_shift_mm_per_s": 2.03, "quadrupole_splitting_mm_per_s": 0.58, "Vzz_1e21_V_per_m2": -6.34, "asymmetry": 0.82, "Vzz_axis": "at 90° to its shortest bond (to Cu)"}}}, "structure": {"origin_choice": 2, "cell": {"a": 6.368, "c": 12.831}, "sites": [["Ir", "4a", 0, 0.75, 0.125], ["Cu", "4b", 0, 0.25, 0.375], ["Sn", "16f", 0.2513, 0, 0]], "relaxed_in": "r²SCAN", "starting_structure": "a calculated one from the Alexandria database"}, "ground_state": {"method": "r²SCAN", "program": "dft", "energy_above_hull_meV_per_atom": 46, "magnetic_order": "none"}, "notes_on_the_results": {"notes": ["By Löwdin's projections, Sn's valence shell holds 1.48 s and 2.60 p electrons, of which the p orbital along the axis of Vzz holds 0.88 electrons, and the two across it 0.86 each on average. These counts move charge from anions to cations, so they compare only between sites with like neighbours, and to about 0.03 electron. In our tests an imbalance of under 0.2 electron followed the gradient poorly. In a few test crystals an s electron was worth about +3.6 mm/s of shift, and a p electron −0.4."]}, "run_times": {"this_property": ["r²SCAN single point with electric field gradients (12 atoms, 800 k-points): 15 s on 16 vCPUs (Intel Xeon).", "r²SCAN single point with electric field gradients (12 atoms, 392 k-points): 39 s on 4 vCPUs (Intel Xeon).", "r²SCAN single point (12 atoms, 392 k-points): 57 s on 4 vCPUs (Intel Xeon).", "Together these used 10 vCPU-minutes."]}}